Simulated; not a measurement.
{"formula": "C14H14F3NO3", "space_group": "P-1", "property": "band gap", "method": {"name": "HSE06, without phonons or spin–orbit coupling, but for the values that name the coupling", "program": "dft", "known_error": ""}, "notes": ["HSE06's band edges were sought on its k-mesh, at points where the ground state's bands lie at or near their edges, and where its own levels pointed to a narrower gap. So a place that symmetry doesn't fix is usually taken from those bands, and is only rough.", "Coordinates of k are in the reciprocal axes of the conventional cell."], "structure": {"cell": {"a": 7.663, "b": 9.74, "c": 9.948, "alpha": 117.91, "beta": 88.4, "gamma": 105.01}, "sites": [["C", "2i", -0.0004, 0.2384, 0.2707], ["C", "2i", 0.0487, 0.7966, 0.877], ["C", "2i", 0.0344, 0.3143, 0.0726], ["C", "2i", 0.1486, 0.8446, 0.1666], ["C", "2i", 0.1304, 0.381, 0.3723], ["C", "2i", 0.168, 0.4563, 0.1705], ["C", "2i", 0.1662, 0.4036, 0.5233], ["C", "2i", 0.2153, 0.4893, 0.3174], ["C", "2i", 0.2863, 0.5254, 0.6433], ["C", "2i", 0.2938, 0.0742, 0.6032], ["C", "2i", 0.305, 0.5218, 0.7833], ["C", "2i", 0.3903, 0.1418, 0.7662], ["C", "2i", 0.4207, 0.6785, 0.6615], ["C", "2i", 0.4918, 0.2374, 0.1722], ["H", "2i", 0.0692, 0.8464, 0.6905], ["H", "2i", 0.1078, 0.9548, 0.2001], ["H", "2i", 0.0849, 0.3069, 0.5434], ["H", "2i", 0.1514, 0.9079, 0.9491], ["H", "2i", 0.1691, 0.8307, 0.2665], ["H", "2i", 0.2346, 0.5395, 0.1293], ["H", "2i", 0.2745, 0.8507, 0.1127], ["H", "2i", 0.2309, 0.4279, 0.8096], ["H", "2i", 0.319, 0.6002, 0.389], ["H", "2i", 0.3442, 0.2132, 0.1609], ["H", "2i", 0.355, 0.7566, 0.6437], ["H", "2i", 0.4659, 0.6668, 0.9925], ["H", "2i", 0.475, 0.8762, 0.8981], ["H", "2i", 0.4781, 0.3479, 0.4196], ["O", "2i", -0.0068, 0.2953, 0.933], ["O", "2i", 0.3735, 0.0448, 0.8161], ["O", "2i", 0.4688, 0.2906, 0.8292], ["N", "2i", 0.4271, 0.6475, 0.8833], ["F", "2i", 0.1381, 0.1186, 0.6154], ["F", "2i", 0.2464, 0.9115, 0.5232], ["F", "2i", 0.3937, 0.1294, 0.5164]], "relaxed_in": "r²SCAN+rVV10", "starting_structure": "a measured one from the Crystallography Open Database"}, "values": {"band_gap_eV": 2.84, "gap_type": "indirect", "valence_top_at": "zone-boundary point k = (0, 0.5, 0)", "conduction_bottom_at": "zone-boundary point k = (0.5, 0, 0)", "least_direct_gap_eV": 2.94, "least_direct_gap_at": "near k = (0.24, 0.27, −0.08)", "band_gap_with_spin_orbit_eV": 2.84}, "ground_state": {"method": "r²SCAN+rVV10", "program": "dft", "energy_above_hull_meV_per_atom": 262, "band_gap_eV": 2.19, "magnetic_order": "none"}, "notes_on_the_results": {"notes": ["Spin–orbit coupling doesn't change the gap in r²SCAN on this structure, and so is taken not to change HSE06's.", "The remaining notes are on the crystal's structure and ground state.", "Its volume ends 9% smaller than in the measured structure from which it began. The calculation leaves out thermal and zero-point expansion."]}, "run_times": {"this_property": ["HSE06 single point with band energies (70 atoms, 18 k-points, bands at 8 k-points): 54 s on 32 vCPUs (Intel Xeon).", "r²SCAN single point, 2 runs (70 atoms): 13 s (18 k-points) and 37 s (64 k-points) on 16 vCPUs (Intel Xeon).", "r²SCAN single point with band energies, 3 runs (70 atoms, 18 k-points): from 21 s (bands at 30 k-points) to 44 s (bands at 67 k-points) on 16 vCPUs (Intel Xeon), summing to 99 s.", "r²SCAN+SOC single point with band energies (70 atoms, 18 k-points, with a search for the band edges over many further k-points): 50 s on 16 vCPUs (Intel Xeon).", "Together these used 82 vCPU-minutes.", "Of these, the runs added for a study of the band edges with spin–orbit coupling (methods run: r²SCAN, r²SCAN+SOC) used 53 vCPU-minutes.", "A calculation may also rest on runs that weren't added for it."]}}